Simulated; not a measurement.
{"formula": "Ba2Fe2OS2F2", "space_group": "I4/mmm", "property": "altermagnetism and spin splitting", "method": {"name": "r²SCAN", "program": "dft", "known_error": "Its classing of a given order agreed with a second analysis for all 137 antiferromagnets in our tests, so it is as sure as the calculated order and structure."}, "notes": ["In the calculated order, spins are opposed in half of the Fe–Fe pairs at 2.90 Å and in half at 4.11 Å. The real crystal's pattern can be another.", "The remaining notes are on the crystal's structure and ground state.", "r²SCAN can choose the wrong magnetic order, or give one to a crystal that really has none.", "r²SCAN puts the magnetic metals Cr, Fe and Co too low in energy beside many of their compounds, so this crystal's energy above the hull may be too high."], "caution": "The crystal's structure or ground state is in some doubt; see the notes after the results.", "values": {"is_altermagnet": false, "largest_spin_moment_within_a_sphere_μB": 3.26, "best_other_order_less_best_altermagnet_meV_per_magnetic_atom": -49}, "structure": {"cell": {"a": 4.106, "c": 19.222}, "sites": [["Ba", "4e", 0, 0, 0.1659], ["Fe", "4c", 0, 0.5, 0], ["O", "2a", 0, 0, 0], ["S", "4e", 0, 0, 0.4147], ["F", "4d", 0, 0.5, 0.25]], "relaxed_in": "r²SCAN", "starting_structure": "a measured one from the Crystallography Open Database"}, "ground_state": {"method": "r²SCAN", "program": "dft", "energy_above_hull_meV_per_atom": 39, "magnetic_order": "antiferromagnetic"}, "notes_on_the_results": {"notes": ["It isn't an altermagnet, since a translation takes one spin's atoms to the other's, which makes the two spins' bands the same at every k-point. Of the orders that were searched, the best altermagnet lies 49 meV per Fe higher. That compares the best order of each sort on the structure and k-points of the search's rougher runs, and so leaves out what each gains by relaxing.", "The remaining notes are on the crystal's structure and ground state.", "Without a U, the gap in r²SCAN of a compound with moments on an open d shell can be several times too narrow."]}}